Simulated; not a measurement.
{"formula": "Hf2RuPdBi2", "space_group": "I-42d", "property": "elastic stiffness", "method": {"name": "r²SCAN, from the stresses under strains of about 1% with the atoms relaxed, at 0 K", "program": "dft", "known_error": "In our tests of r²SCAN on semiconductors and insulators without moments, the bulk modulus was typically 6% from the measured one (167 crystals), and the shear modulus 4%, mostly too high (57). The strained cells have tetrahedra with Blöchl's correction."}, "notes": ["The constants are the independent ones, in Voigt's notation, with x along a and y in the plane of a and b.", "The first three moduli are a polycrystal's, as Hill's means of Reuss's and Voigt's bounds, and they give the sound speeds and the Debye temperature. The hydrostatic bulk modulus is a single crystal's, in the limit of zero pressure. The minimum conductivity is Cahill's estimate of what vibrations alone would carry in the same solid fully disordered, at high temperature, and isn't the crystal's.", "An elastically stable crystal can still have unstable vibrations.", "The values leave out spin–orbit coupling.", "The remaining notes are on the crystal's structure and ground state.", "Without spin–orbit coupling, the gap in r²SCAN of a compound of Pb, Bi or Po can be far wider than the real one, as it is in PbTe and Bi₂Te₃."], "values": {"bulk_modulus_GPa": 130, "shear_modulus_GPa": 52.1, "young_modulus_GPa": 138, "poisson_ratio": 0.32, "elastically_stable": true, "elastic_constants_GPa": {"C11": 197, "C12": 95.3, "C13": 95.9, "C33": 201, "C44": 53.3, "C66": 51.6}, "density_g_per_cm3": 12.4, "hydrostatic_bulk_modulus_GPa": 130, "bulk_modulus_bounds_GPa": [130, 130], "shear_modulus_bounds_GPa": [52.1, 52.1], "universal_anisotropy_index": 0.0, "bulk_over_shear_modulus": 2.49, "young_moduli_along_x_y_z_GPa": [135, 135, 138], "linear_compressibilities_along_x_y_z_per_TPa": [2.61, 2.61, 2.48], "longitudinal_sound_speed_km_per_s": 4.02, "transverse_sound_speed_km_per_s": 2.05, "mean_sound_speed_km_per_s": 2.3, "debye_temperature_K": 244, "minimum_lattice_thermal_conductivity_W_per_m_K": 0.58}, "structure": {"cell": {"a": 6.424, "c": 12.797}, "sites": [["Hf", "8d", 0.2403, 0.25, 0.125], ["Ru", "4a", 0, 0, 0], ["Pd", "4b", 0, 0, 0.5], ["Bi", "8d", 0.7517, 0.25, 0.125]], "relaxed_in": "r²SCAN", "starting_structure": "a calculated one from the Open Quantum Materials Database"}, "ground_state": {"method": "r²SCAN", "program": "dft", "energy_above_hull_meV_per_atom": 31, "magnetic_order": "none"}, "run_times": {"this_property": ["r²SCAN relaxation in a fixed cell for the elastic constants, 4 runs (12 atoms, 11×11×11 k-mesh): from 75 s (4 steps) to 2.1 min (5 steps) on 16 vCPUs (AMD EPYC), summing to 6.5 min."]}}